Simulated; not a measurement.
{"formula": "La4AsP2N", "space_group": "Cmcm", "property": "lattice thermal conductivity", "of": {"temperature_K": 300}, "method": {"name": "harmonic phonons by finite displacements in r²SCAN+rVV10", "program": "Our DFT code for the forces and phonopy 4.13 for the interpolation, with our own scripts for the force constants and sums", "known_error": "In our tests of r²SCAN, 11 of 136 crystals with a measured structure had an imaginary mode, and in 7 crystals whose lowest mode was at 20i to 73i cm⁻¹, VASP's lay within 9 cm⁻¹ of it."}, "notes": ["Wavevectors q are in the reciprocal axes of the conventional cell."], "caution": "Some of these results are doubtful; see the notes after them.", "values": {"conductivity_W_per_m_K": null}, "structure": {"cell": {"a": 4.225, "b": 14.045, "c": 14.672}, "sites": [["La", "4a", 0, 0, 0], ["La", "4c", 0, 0.4348, 0.25], ["La", "8f", 0, 0.2631, 0.6303], ["As", "4c", 0, 0.1109, 0.25], ["P", "8f", 0, 0.3676, 0.0524], ["N", "4c", 0, 0.843, 0.25]], "relaxed_in": "r²SCAN+rVV10", "starting_structure": "a calculated one from the Alexandria database"}, "ground_state": {"method": "r²SCAN+rVV10", "program": "our DFT code", "energy_above_hull_meV_per_atom": 115, "magnetic_order": "none"}, "notes_on_the_results": {"notes": ["No conductivity was calculated, since the Boltzmann equation needs every phonon to be real.", "With so small a gap the electrons are smeared by 0.15 eV, as a metal's are, which can put some of them across it.", "There are imaginary modes at 6 of the 6 wavevectors that were calculated. The lowest calculated mode is 55i cm⁻¹ at q = (1/2, 1/2, 0). It has 72% of its kinetic energy on La and 28% on As, and moves the atoms mostly along c. La moves furthest. So the crystal would distort at 0 K, unless zero-point motion prevents it. Heat can make such a structure stable, which harmonic phonons can't show.", "The remaining notes are on the crystal's structure and ground state.", "In r²SCAN+rVV10, a gap as narrow as this crystal's is often half the real one, or less."]}, "run_times": {"this_property": ["Our DFT code, r²SCAN+rVV10 single point, 73 runs: from 15 s (16 atoms, 96 k-points) to 2.2 min (32 atoms, 48 k-points) on 16 vCPUs, summing to 81 min.", "phonopy, phonon spectrum and thermal properties from given force constants (16 atoms): 2 s on 4 vCPUs (Intel Xeon).", "phonopy, phonon density of states from given force constants (16 atoms): 1 s on 4 vCPUs (Intel Xeon).", "Together these used 21 vCPU-hours."]}}